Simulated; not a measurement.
{"material": "amorphous Si₄O₅N₂", "defect": "interstitial Ag", "method": "These results are calculated by density functional theory, in the hybrid HSE06 unless a key names another functional. The film is modelled by 6 periodic cells, with no surface, which were chosen from 32 for a low energy, a wide gap and few dangling bonds. First learned NEP potentials quenched them from the melt at about 4 K/ps and a chosen density, with springs against gas molecules, and the learned PET-MAD-S 1.6 annealed those. r²SCAN then aged each by keeping whichever of over 100 local disturbances lowered it, and r²SCAN+rVV10 relaxed it to zero stress. Plain r²SCAN then relaxed its atoms once more. Each site is a random hollow of a cell. The film only relaxes about the defect, and isn't melted or annealed with it, so an impurity that was there during growth may be bonded otherwise. The search can move the defect by a bond or more, and to another place at each charge. Our plane-wave PAW DFT code relaxed each charge at fixed volume and spin, first in r²SCAN (500 eV) from distorted starts and from the neighbouring charges' structures, and then in HSE06 (450 eV) from the best of those, at the k-point (¼, ¼, ¼), with Γ too for the band edges. Spin–orbit coupling and zero-point motion are left out. Charged cells have Kumagai and Oba's correction, and vertical levels that of Gake et al., both in our own code, with the film's dielectric constants from perturbation theory in r²SCAN, at Γ in one to three of its cells.", "known_error": "In our tests, mostly on vacancies, H and main-group guests in oxides and nitrides, a site's thermodynamic level in HSE06 moved by 0.05 eV in VASP at the same structures (root mean square), by 0.2 in a cell four times as large, and by 0.2 with 60% more starts, which moved a mean of six sites by 0.1. Most hardly moved, and a few by 1 eV or more. Those starts moved HSE06's vertical levels by 0.4 eV, and formation energies in both HSE06 and r²SCAN by 0.2, apart from two sites in Si₃N₄. Where we compared them, HSE06's gaps of such cells lay from about 1.5 eV under measured ones (SiO₂ and AlN) to about 1 over (Nb₂O₅), so whether a level near an edge is in a real film's gap isn't settled.", "check_against_measurements": "We found no measured level of an identified defect in an amorphous nitride. In HSE06, eleven vertical levels in amorphous oxides were 0.9 eV from measured absorption, photoemission and detrapping energies (root mean square), which misses our bar of 0.6, though an absorption also has the attraction that these leave out. The error in a change was 1.2 eV, against 2.1 for predicting none. HSE06's thermodynamic levels in two silicate glasses failed against redox potentials in melts: under 80% of pairs were in order, and changes were worse than predicting none. A melt compensates each charge and these cells don't, and the errors follow the defect's charge, by about 1 eV for each unit.", "warnings": ["Some of these results are doubtful; see the notes after them."], "definitions": "A level is the Fermi level at which two relaxed charges are equal in energy, whatever barrier lies between them. A vertical level keeps the atoms of its first charge, and has no attraction between electron and hole. Each method's edges are its own highest filled and lowest empty levels of the same cell with nothing added. They can be tail states, and they and the film's own traps can lie on the miscoordinated atoms that a fast quench leaves. U is the level at which a charge gains an electron less that at which it loses one. It is given only at sites where every carrier is on or beside the defect, and the spin on the Ag changes in both steps with no bond between anions made or broken, so its mean needn't be the difference of the mean levels. A carrier counts as spread if under about half of it lies in a sphere of 15 atoms' volume. So small a cell can't hold a shallow, hydrogen-like state. A state with no unpaired electron is spin-restricted. Each method has its own state of each charge, which is the lowest that it found, except that one with a spread carrier has to be 0.7 eV lower to count, and one with a carrier trapped elsewhere 0.5 eV. Charges that weren't tried can be lower, as the film itself can trap further carriers. A bond is any contact within 0.45 Å of the covalent radii's sum that no third atom bridges at over 80°. Formation energies have the Fermi level at the method's own valence edge, and exchange atoms with fcc Ag. They leave out what the glass itself gained, where undoing the defect shows a gain. If the Ag held all the change, its formal valence would be the charge. An atom's spin or share is that in its Voronoi cell.", "charges_tried": ["+2", "+1", "0", "−1"], "charges_left_out_as_too_large_for_the_cell": ["+3"], "site": "4 of 6", "place_angstrom": [10.56, 8.24, 7.72], "the_host_cells_atoms_by_number_of_bonds_in_r2scan": {"N": {"3": 20}, "O": {"2": 50}, "Si": {"4": 40}}, "structure_before_relaxing_made_from_the_r2scan_host": {"lattice_angstrom": [[11.634, 0.081, 0.13], [0.072, 10.887, 0.218], [0.131, 0.229, 11.407]], "positions_angstrom": {"N1": [5.5, 7.4, 11.11], "N2": [5.78, 10.94, 4.86], "N3": [0.69, 7.97, 0.64], "N4": [2.12, 9.98, 9.23], "N5": [9.8, 7.62, 12.07], "N6": [10.91, 5.09, 2.33], "N7": [3.94, 0.5, 9.6], "N8": [4.57, 8.75, 9.26], "N9": [9.28, 4.69, 0.34], "N10": [4.95, 4.87, 10.03], "N11": [6.13, 4.45, 7.3], "N12": [11.59, 7.49, 3.46], "N13": [0.51, 0.34, 4.69], "N14": [11.84, 6.14, 11.01], "N15": [1.89, 5.86, 1.93], "N16": [-0.2, 3.01, 0.3], "N17": [7.74, 4.02, 9.64], "N18": [2.92, 6.78, 10.64], "N19": [6.68, 0.52, 10.71], "N20": [10.61, 3.16, 5.19], "O21": [3.92, 6.02, 3.93], "O22": [7.98, 4.08, 4.97], "O23": [8.92, 4.46, 7.3], "O24": [6.73, 4.95, 0.52], "O25": [9.63, 2.28, 8.35], "O26": [8.79, 9.92, 0.2], "O27": [10.57, 6.12, 5.68], "O28": [1.85, 9.17, 4.85], "O29": [2.54, 2.8, 7.56], "O30": [9.46, 2.97, 2.76], "O31": [3.2, 11.35, 3.69], "O32": [6.92, 0.56, 2.13], "O33": [2.06, 4.56, 9.42], "O34": [8.93, 7.74, 4.4], "O35": [6.54, 7.03, 8.44], "O36": [5.43, 2.13, 3.46], "O37": [8.08, 1.61, 4.38], "O38": [3.67, 5.8, 7.96], "O39": [4.35, 5.2, 1.32], "O40": [0.36, 2.37, 2.86], "O41": [11.3, 8.68, 9.73], "O42": [5.16, 6.63, 6.15], "O43": [5.59, 2.44, 9.02], "O44": [0.9, 9.08, 7.18], "O45": [1.57, 0.88, 11.17], "O46": [10.46, 4.46, 9.43], "O47": [3.73, 4.32, 5.83], "O48": [0.88, 5.04, 4.41], "O49": [5.04, 1.81, 0.3], "O50": [1.63, 2.74, 5.1], "O51": [3.3, 9.46, 11.58], "O52": [7.85, 8.63, 2.26], "O53": [4.09, 7.69, 2.33], "O54": [0.49, 4.34, 7.08], "O55": [3.92, 1.74, 5.64], "O56": [10.64, 1.11, 10.55], "O57": [4.25, 10.2, 7.05], "O58": [8.82, 10.91, 9.17], "O59": [4.41, 8.71, 4.84], "O60": [7.68, 6.39, 6.2], "O61": [1.29, 9.88, 2.48], "O62": [11.31, 11.01, 8.44], "O63": [7.36, 8.97, 9.81], "O64": [6.49, 8.84, 6.5], "O65": [10.79, 8.93, 5.56], "O66": [0.68, 2.49, 9.22], "O67": [7.64, 2.49, 0.63], "O68": [10.43, 9.51, 2.14], "O69": [8.31, 6.04, 2.57], "O70": [6.32, 7.25, 3.83], "Si71": [7.95, 4.17, 11.35], "Si72": [6.58, 1.28, 0.72], "Si73": [6.5, 7.27, 6.83], "Si74": [11.42, 4.7, 5.72], "Si75": [4.72, 7.48, 3.86], "Si76": [5.26, 1.36, 10.18], "Si77": [3.51, 6.12, 2.35], "Si78": [9.15, 8.89, 1.35], "Si79": [1.83, 10.48, 3.87], "Si80": [2.94, 2.93, 6.01], "Si81": [4.4, 1.12, 4.25], "Si82": [6.09, 8.05, 9.62], "Si83": [3.78, 10.1, 8.61], "Si84": [0.57, 9.61, 8.66], "Si85": [5.26, 9.67, 5.84], "Si86": [7.92, 10.36, 10.37], "Si87": [3.96, 8.17, 10.79], "Si88": [9.54, 5.86, 1.53], "Si89": [7.63, 4.78, 6.4], "Si90": [11.87, 8.76, 2.27], "Si91": [5.44, 5.73, 11.47], "Si92": [0.53, 9.64, 5.71], "Si93": [7.81, 7.39, 3.3], "Si94": [6.11, 3.98, 9.0], "Si95": [10.92, 4.71, 10.96], "Si96": [0.54, 5.82, 3.02], "Si97": [-0.7, 3.27, 1.98], "Si98": [10.08, 0.9, 9.03], "Si99": [10.47, 7.53, 4.8], "Si100": [3.39, 5.48, 9.53], "Si101": [2.67, 10.72, 10.69], "Si102": [0.36, 1.9, 10.71], "Si103": [11.21, 7.77, 11.09], "Si104": [0.3, 2.05, 4.48], "Si105": [6.72, 1.08, 3.67], "Si106": [1.36, 3.61, 8.29], "Si107": [9.04, 2.97, 4.35], "Si108": [9.17, 3.78, 8.72], "Si109": [1.47, 6.44, 0.34], "Si110": [4.63, 5.24, 6.79], "Ag111": [10.56, 8.24, 7.72]}}, "gap_in_hse06_ev": 5.61, "gap_in_r2scan_ev": 4.63, "levels": [{"charges": "+2/+1", "above_valence_edge_in_hse06_ev": -0.52, "below_conduction_edge_in_hse06_ev": 6.13, "above_valence_edge_in_r2scan_ev": -0.89, "notes_on_hse06": ["Here it lies below the valence edge, so charge +2 is at best metastable.", "Here a carrier lies mainly on the film's atoms beyond the defect's first neighbours at charge +2, in a trap that the film has anyway or that the defect made."]}, {"charges": "+1/0", "above_valence_edge_in_hse06_ev": 3.59, "below_conduction_edge_in_hse06_ev": 2.02, "above_valence_edge_in_r2scan_ev": 2.76}, {"charges": "0/−1", "above_valence_edge_in_hse06_ev": 3.85, "below_conduction_edge_in_hse06_ev": 1.76, "above_valence_edge_in_r2scan_ev": 3.08}], "vertical_levels": [{"from_charge": "+1", "to_charge": "0", "above_valence_edge_in_hse06_ev": 4.62, "below_conduction_edge_in_hse06_ev": 0.98}, {"from_charge": "0", "to_charge": "+1", "above_valence_edge_in_hse06_ev": 2.11, "below_conduction_edge_in_hse06_ev": 3.5}, {"from_charge": "0", "to_charge": "−1", "above_valence_edge_in_hse06_ev": 5.18, "below_conduction_edge_in_hse06_ev": 0.43}, {"from_charge": "−1", "to_charge": "0", "above_valence_edge_in_hse06_ev": 2.59, "below_conduction_edge_in_hse06_ev": 3.01}], "u_by_charge_in_hse06_ev": {"0": 0.26}, "states_in_hse06": [{"charge": "+2", "unpaired_electrons": 1, "carriers": "some trapped elsewhere in the film", "formation_energy_in_r2scan_ev": 0.78, "correction_included_in_hse06_ev": 1.85, "bonds_of_the_added_Ag": "O at 2.41, O at 2.50, O at 2.53 Å", "atoms_with_most_spin": [{"atom": "N7", "spin": 0.51, "from_the_added_atom_angstrom": 5.8, "bonds": "Si at 1.74, Si at 1.79, Si at 1.80 Å"}, {"atom": "N8", "spin": 0.32, "from_the_added_atom_angstrom": 5.0, "bonds": "Si at 1.70, Si at 1.74, Si at 1.77 Å"}], "other_minima": [{"uncorrected_energy_over_this_in_hse06_ev": 0.13, "unpaired_electrons": 1}, {"uncorrected_energy_over_this_in_hse06_ev": 0.41, "unpaired_electrons": 1}], "unpaired_electrons_tried_in_either_method": [1], "starts": {"HSE06": 4, "r²SCAN": 17}, "largest_force_ev_per_angstrom": 0.036, "relaxed_positions_of_atoms_that_moved_over_0.15_angstrom": {"Ag111": [8.87, 9.73, 6.87]}}, {"charge": "+1", "unpaired_electrons": 0, "carriers": "on or beside the defect", "lowest_of_the_charges_tried_at_fermi_levels": "below 3.59 eV", "formation_energy_in_r2scan_ev": -0.11, "correction_included_in_hse06_ev": 0.62, "bonds_of_the_added_Ag": "O at 2.43, O at 2.44, O at 2.52 Å", "other_minima": [{"uncorrected_energy_over_this_in_hse06_ev": 0.16, "unpaired_electrons": 0}, {"uncorrected_energy_over_this_in_hse06_ev": 0.31, "unpaired_electrons": 0}], "unpaired_electrons_tried_in_either_method": [0, 2], "starts": {"HSE06": 4, "r²SCAN": 12}, "largest_force_ev_per_angstrom": 0.017, "relaxed_positions_of_atoms_that_moved_over_0.15_angstrom": {"Ag111": [8.88, 9.67, 6.97]}}, {"charge": "0", "unpaired_electrons": 1, "carriers": "on or beside the defect", "lowest_of_the_charges_tried_at_fermi_levels": "above 3.59 eV and below 3.85 eV", "formation_energy_in_r2scan_ev": 2.65, "bonds_of_the_added_Ag": "Si at 2.87 Å", "atoms_with_most_spin": [{"atom": "Ag111", "spin": 0.54}], "other_minima": [{"uncorrected_energy_over_this_in_hse06_ev": 0.06, "unpaired_electrons": 1}], "unpaired_electrons_tried_in_either_method": [1], "starts": {"HSE06": 2, "r²SCAN": 23}, "largest_force_ev_per_angstrom": 0.048, "relaxed_positions_of_atoms_that_moved_over_0.15_angstrom": {"O41": [11.4, 8.79, 9.77], "Ag111": [9.47, 7.14, 8.79]}}, {"charge": "−1", "unpaired_electrons": 0, "carriers": "on or beside the defect", "lowest_of_the_charges_tried_at_fermi_levels": "above 3.85 eV", "formation_energy_in_r2scan_ev": 5.74, "correction_included_in_hse06_ev": 0.05, "bonds_of_the_added_Ag": "Si at 2.45 Å", "unpaired_electrons_tried_in_either_method": [0], "starts": {"HSE06": 2, "r²SCAN": 14}, "largest_force_ev_per_angstrom": 0.028, "relaxed_positions_of_atoms_that_moved_over_0.15_angstrom": {"N1": [5.37, 7.57, 11.04], "N3": [0.5, 7.95, 0.56], "N4": [2.19, 10.34, 9.06], "N5": [9.79, 7.56, 12.29], "N7": [4.15, 0.41, 9.64], "N8": [4.34, 8.66, 9.08], "N19": [6.92, 0.86, 10.68], "O24": [6.78, 5.33, 0.42], "O25": [9.47, 2.18, 8.47], "O26": [8.59, 9.71, 0.22], "O28": [1.85, 9.16, 4.7], "O41": [11.68, 8.77, 9.68], "O43": [5.48, 2.55, 9.07], "O44": [1.1, 9.21, 7.09], "O45": [1.69, 1.01, 11.14], "O46": [10.4, 4.32, 9.51], "O51": [3.14, 9.46, 11.45], "O57": [4.41, 10.32, 7.03], "O58": [8.96, 10.7, 9.21], "O61": [1.19, 9.88, 2.37], "O62": [11.33, 11.06, 8.3], "O63": [6.89, 9.42, 9.66], "O67": [7.36, 2.82, 0.89], "O69": [8.33, 5.94, 2.74], "Si71": [7.88, 4.35, 11.43], "Si72": [6.57, 1.42, 0.78], "Si82": [5.91, 8.19, 9.55], "Si84": [0.7, 9.73, 8.55], "Si87": [3.78, 8.19, 10.66], "Si90": [11.75, 8.74, 2.17], "Si91": [5.41, 5.92, 11.45], "Si103": [10.95, 7.67, 10.82], "Si109": [1.32, 6.49, 0.32], "Ag111": [9.15, 7.26, 9.21]}}], "notes_on_the_results": {"warnings": ["HSE06 often shares a hole between two O in silica, as at five of our six sites of Al there, where spin resonance finds it on one."]}}